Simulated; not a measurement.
{"subject": "A step of wet etching: the Si–O bond of Si(OH)F₂–OSiH₃, attacked in water by two HF, with 3 further water molecules", "context": "The cluster is a free molecule that stands for one site of SiO₂, with no lattice to hold it. The etchant is met in concentrated HF. Clusters and etchants are crossed systematically, so this needn't be a workable etch, and one step's rate isn't a film's etch rate.", "cluster_smiles": "O[Si:1](F)(F)[O:2][SiH3]", "etchant_smiles": "[FH:3].F", "numbered_atoms": "1 is the centre, 2 leaves it, and 3 or an atom like it attacks. Protons on N, O, S and halogens are free to move, so the names are of the starting forms.", "total_charge": 0, "method": {"search": "A learned potential (OrbMol-v2), with a correction for the solvent that we fitted to DFT, searched at random for the complexes, intermediates and saddles, with protons passing directly or by way of the other molecules. It kept only paths on which the named etchant breaks the named bond, though a water may bind the centre too, and which leave the cluster's other bonds whole. So an attack by another of the molecules, on another bond or on a capping group may be faster. Most of that search ran on a quicker network that we taught to copy the potential, which then refined the lowest. All structures are closed shells, so no path by way of radicals, or of the solid's own electrons and holes, was searched.", "structures_and_vibrations": "B3LYP-D4 in PySCF, in a C-PCM continuum of water with SMD's radii (but at least 2 Å for metals), then converged the lowest candidates, followed each saddle downhill to both its ends by relaxations in short steps, and gave the vibrations, by differences of its forces. Its basis is def2-SVP on H to F, and def2-TZVP on heavier atoms without the main groups' f functions, with diffuse functions on N, chalcogens and halogens. Every structure, vibration and energy here is from DFT or beyond. ", "energies": "Final energies are single points by PySCF, in the def2-TZVPD basis with density fitting, in SMD's continuum of water at 25 °C, with SMD18's radii for Br and I and at least 2 Å for each metal. Elements past Kr have def2's scalar-relativistic core potentials, and there is no other relativity, no spin–orbit coupling and no counterpoise correction. The second continuum is C-PCM, with 1.2 times the van der Waals radii (1.32 Å for H, and at least 2.4 Å for metals) and no surface tensions. The values in a vacuum are on the same structures. There most ions with two or more negative charges don't bind their last electrons, which only the basis holds in. CCSD(T) is a composite estimate of its basis limit in a vacuum, with ωB97M-V's solvation energy added: Hartree–Fock in quadruple zeta, MP2's correlation extrapolated from triple and quadruple zeta (both by PySCF), and Psi4's DLPNO-CCSD(T) less its local MP2 in triple zeta, with its normal cut-offs, but for a tight one on pairs and looser ones on triples. The bases are jun-cc-pV(n+d)Z for H, B to F and Al to Cl, cc-pwCVnZ for the d block, and aug-cc-pwCVnZ less its highest diffuse shell for the heavier p block, with core potentials from Cu on. The d block's outer cores and the heavier p block's d shells are correlated, and other cores are frozen. On 14 small reactions of ours, the local approximation was 0.014 eV (0.6% of their mean size) from canonical CCSD(T) on average, and at most 0.04 eV (3%), and bound every complex a little too weakly.", "charges_and_bond_orders": "Charges, Wiberg's bond orders (both in intrinsic atomic orbitals) and frontier levels are ωB97M-V's in SMD. Atoms are numbered by their lines in that point's own structure, and angles are in degrees.", "free_energies": "A free energy adds to each method's energy the zero-point and thermal terms of a rigid rotor and harmonic oscillator, with Grimme's free-rotor entropy for soft modes, at 1 mol/L. Each state is the lowest arrangement that was found for it, with no symmetry number or entropy of conformers, so values are for one bond. Changes of conformer and of hydrogen bonds, the moves of protons away from an intermediate's centre or within the reactants' and products' complexes, and a metal's uptake of water are all taken to be fast.", "barriers_and_rates": "The barrier is the largest rise in free energy along the path, from the separate reactants, their complex, or any intermediate that is reached before that rise's top. B3LYP-D4, with estimated thermal terms, judges which minima off the path are so reached. But where such a minimum seemed deep enough to raise the barrier, and its way in lay within about 30 kJ/mol of that top, ωB97M-V at 25 °C settles it for all methods. Every method's barrier is along the path that is lowest by ωB97M-V, which needn't be its own lowest. Rates are Eyring's, with no tunnelling or recrossing. The continuum is that of pure water at 25 °C at every temperature, which is a rough stand-in for a hot or concentrated bath, and its own entropy is counted in the energy. Bringing molecules together costs a gas's entropy here, so a barrier from the separate reactants probably grows too fast with temperature, by roughly 15 kJ/mol in 100 K, and these rates give no reliable activation energy."}, "known_errors": "These calculations missed their check against measurements, in every method. On 31 measured rates of molecules in water, ωB97M-V's barriers are 13 kJ/mol (17%) off on average, which is over a hundredfold in rate. It orders 49 of 53 clearly different pairs of molecules' rates rightly, but its differences are about as far off as the measured ones are large. Against 19 etch rates of Si, Ge and their compounds, each taken as one site's barrier, it's 27 kJ/mol (30%) off, and orders only 16 of 21 clear pairs rightly, so it doesn't predict selectivities. Its 22 activation energies are 30 kJ/mol (51%) too low on average. No molecule tested an oxidation, fluoride's attack on Si, or any bond of Si or Ge but Si–O, and nothing tested HfO₂, ZrO₂, a low-k film or any III–V compound but AlN. For Si–O bonds, ωB97M-V's barriers are 13 kJ/mol (19%) too high on average for four methylsiloxanes with H₃O⁺ and OH⁻, but 30 (30%) too low against six etch rates of silica. In our own tests, three new searches in place of the one, with an earlier and less thorough way of following them up, moved 102 barriers by 4 kJ/mol (6%) on average, 13 of them by over 10, and by at most 26. Converging and vibrating the structures again in a triple-zeta basis on every atom moved 21 smaller cases' barriers by 1.2 kJ/mol (1.4%) on average, and by at most 4. The forces leave out the grid's response. Adding it, on a finer grid, moved 34 structures' free energies by 0.3 kJ/mol on average (0.4% of a typical barrier), and by at most 3.", "separate_reactants": {"about": "The zero of every level is the cluster alone at 1 mol/L, and the etchant together with its waters at 1 mol/L, each in the continuum. That leaves out the coming together of HF and HF from a dilute bath, whose free energy is +4 kJ/mol by ωB97M-V at 1 mol/L, from three waters round each.", "cluster": {"centre": "Si2", "centre's_charge": 2.09, "centre's_neighbours": [{"atoms": "Si2–O5", "group": "O(Si), which leaves", "length_ang": 1.585, "bond_order": 0.78, "charge": -1.02, "hydrogen_bonds_accepted": 0}, {"atoms": "Si2–O1", "group": "OH", "length_ang": 1.609, "bond_order": 0.79, "charge": -0.91, "hydrogen_bonds_accepted": 0, "angle_from_the_leaving_atom": 111}, {"atoms": "Si2–F3", "group": "F", "length_ang": 1.598, "bond_order": 0.64, "charge": -0.58, "hydrogen_bonds_accepted": 0, "angle_from_the_leaving_atom": 110}, {"atoms": "Si2–F4", "group": "F", "length_ang": 1.598, "bond_order": 0.64, "charge": -0.58, "hydrogen_bonds_accepted": 0, "angle_from_the_leaving_atom": 110}], "highest_filled_eV": -11.554, "lowest_empty_eV": 0.622, "imaginary_modes_counted_as_real_per_cm": ["61i"]}, "etchant_with_its_waters": {"molecules": "2 HF + 3 H₂O", "highest_filled_eV": -11.835}}, "mechanism": "associative: the centre takes a new group, and the bond breaks afterwards", "lowest_path_found": [{"point": "the reactants' complex", "molecules": "Si₂H₄O₂F₂ + 2 HF + 3 H₂O", "free_energy_at_25_C_kJ_per_mol": {"ωB97M-V": 25.4, "PBE0-D3(BJ)": 22.6, "r²SCAN-D4": 20.6, "LC-ωPBE-D3(BJ)": 26.1, "CCSD(T)": 28.6, "ωB97M-V in C-PCM": 30.6}, "energy_without_thermal_terms_by_ωB97M-V_kJ_per_mol": -34.3, "centre": "Si2", "centre's_charge": 2.06, "centre's_neighbours": [{"atoms": "Si2–O5", "group": "O(Si), which leaves", "length_ang": 1.597, "bond_order": 0.76, "charge": -1.02, "hydrogen_bonds_accepted": 0}, {"atoms": "Si2–O1", "group": "OH", "length_ang": 1.598, "bond_order": 0.83, "charge": -0.93, "hydrogen_bonds_accepted": 0, "angle_from_the_leaving_atom": 116}, {"atoms": "Si2–F3", "group": "F", "length_ang": 1.6, "bond_order": 0.63, "charge": -0.58, "hydrogen_bonds_accepted": 0, "angle_from_the_leaving_atom": 107}, {"atoms": "Si2–F4", "group": "F", "length_ang": 1.598, "bond_order": 0.64, "charge": -0.58, "hydrogen_bonds_accepted": 0, "angle_from_the_leaving_atom": 110}]}, {"point": "saddle 1", "what": "Between the two ends of its descents, Si2–F7 forms.", "unstable_mode_per_cm": "171i", "that_mode_mostly_changes": ["Si2–F7"], "free_energy_at_25_C_kJ_per_mol": {"ωB97M-V": 36.3, "PBE0-D3(BJ)": 39.9, "r²SCAN-D4": 30.4, "LC-ωPBE-D3(BJ)": 39.6, "CCSD(T)": 47.0, "ωB97M-V in C-PCM": 50.1}, "energy_without_thermal_terms_by_ωB97M-V_kJ_per_mol": -26.9, "centre": "Si2", "centre's_charge": 2.03, "centre's_neighbours": [{"atoms": "Si2–O5", "group": "O(Si), which leaves", "length_ang": 1.614, "bond_order": 0.74, "charge": -1.02, "hydrogen_bonds_accepted": 0}, {"atoms": "Si2–O1", "group": "OH", "length_ang": 1.628, "bond_order": 0.77, "charge": -0.91, "hydrogen_bonds_accepted": 0, "angle_from_the_leaving_atom": 122}, {"atoms": "Si2–F3", "group": "F", "length_ang": 1.628, "bond_order": 0.58, "charge": -0.61, "hydrogen_bonds_accepted": 0, "angle_from_the_leaving_atom": 100}, {"atoms": "Si2–F4", "group": "F", "length_ang": 1.609, "bond_order": 0.62, "charge": -0.58, "hydrogen_bonds_accepted": 0, "angle_from_the_leaving_atom": 114}, {"atoms": "Si2–F7", "group": "F", "length_ang": 2.24, "bond_order": 0.19, "charge": -0.6, "hydrogen_bonds_accepted": 2, "angle_from_the_leaving_atom": 83}]}, {"point": "intermediate 1", "what": "an adduct", "molecules": "Si₂H₄O₂F₃⁻ + HF + H₃O⁺ + 2 H₂O", "free_energy_at_25_C_kJ_per_mol": {"ωB97M-V": 15.9, "PBE0-D3(BJ)": 19.0, "r²SCAN-D4": 8.8, "LC-ωPBE-D3(BJ)": 19.4, "CCSD(T)": 24.0, "ωB97M-V in C-PCM": 27.5}, "energy_without_thermal_terms_by_ωB97M-V_kJ_per_mol": -56.9, "centre": "Si2", "centre's_charge": 2.01, "centre's_neighbours": [{"atoms": "Si2–O5", "group": "O(Si), which leaves", "length_ang": 1.669, "bond_order": 0.66, "charge": -1.01, "hydrogen_bonds_accepted": 1}, {"atoms": "Si2–O1", "group": "OH", "length_ang": 1.682, "bond_order": 0.67, "charge": -0.85, "hydrogen_bonds_accepted": 1, "angle_from_the_leaving_atom": 120}, {"atoms": "Si2–F3", "group": "F", "length_ang": 1.705, "bond_order": 0.51, "charge": -0.64, "hydrogen_bonds_accepted": 0, "angle_from_the_leaving_atom": 92}, {"atoms": "Si2–F4", "group": "F", "length_ang": 1.701, "bond_order": 0.49, "charge": -0.62, "hydrogen_bonds_accepted": 1, "angle_from_the_leaving_atom": 90}, {"atoms": "Si2–F8", "group": "F", "length_ang": 1.635, "bond_order": 0.6, "charge": -0.6, "hydrogen_bonds_accepted": 0, "angle_from_the_leaving_atom": 119}]}, {"point": "saddle 2", "what": "Between the two ends of its descents, H21 moves from O10 to F7 and H22 moves from O11 to O5.", "unstable_mode_per_cm": "489i", "that_mode_mostly_changes": ["O11–H22", "O5–H22"], "free_energy_at_25_C_kJ_per_mol": {"ωB97M-V": 30.6, "PBE0-D3(BJ)": 33.0, "r²SCAN-D4": 22.4, "LC-ωPBE-D3(BJ)": 31.9, "CCSD(T)": 39.3, "ωB97M-V in C-PCM": 38.8}, "energy_without_thermal_terms_by_ωB97M-V_kJ_per_mol": -27.1, "centre": "Si2", "centre's_charge": 2.01, "centre's_neighbours": [{"atoms": "Si2–O5", "group": "OH(Si), which leaves", "length_ang": 1.804, "bond_order": 0.47, "charge": -0.91, "hydrogen_bonds_accepted": 0}, {"atoms": "Si2–O1", "group": "OH", "length_ang": 1.647, "bond_order": 0.73, "charge": -0.9, "hydrogen_bonds_accepted": 0, "angle_from_the_leaving_atom": 88}, {"atoms": "Si2–F3", "group": "F", "length_ang": 1.627, "bond_order": 0.6, "charge": -0.6, "hydrogen_bonds_accepted": 0, "angle_from_the_leaving_atom": 89}, {"atoms": "Si2–F4", "group": "F", "length_ang": 1.627, "bond_order": 0.6, "charge": -0.59, "hydrogen_bonds_accepted": 0, "angle_from_the_leaving_atom": 89}, {"atoms": "Si2–F8", "group": "F", "length_ang": 1.703, "bond_order": 0.52, "charge": -0.6, "hydrogen_bonds_accepted": 1, "angle_from_the_leaving_atom": 179}], "other_changing_bonds": [{"atoms": "O5–H22", "length_ang": 1.198, "bond_order": 0.42}, {"atoms": "F7–H21", "length_ang": 1.067, "bond_order": 0.48}, {"atoms": "O10–H21", "length_ang": 1.305, "bond_order": 0.34}, {"atoms": "O11–H22", "length_ang": 1.217, "bond_order": 0.41}]}, {"point": "intermediate 2", "what": "an adduct", "molecules": "Si₂H₅O₂F₃ + HF + 3 H₂O", "free_energy_at_25_C_kJ_per_mol": {"ωB97M-V": 29.6, "PBE0-D3(BJ)": 34.4, "r²SCAN-D4": 26.3, "LC-ωPBE-D3(BJ)": 32.9, "CCSD(T)": 33.9, "ωB97M-V in C-PCM": 33.0}, "energy_without_thermal_terms_by_ωB97M-V_kJ_per_mol": -31.5, "centre": "Si2", "centre's_charge": 2.03, "centre's_neighbours": [{"atoms": "Si2–O5", "group": "OH(Si), which leaves", "length_ang": 1.875, "bond_order": 0.41, "charge": -0.85, "hydrogen_bonds_accepted": 0}, {"atoms": "Si2–O1", "group": "OH", "length_ang": 1.638, "bond_order": 0.74, "charge": -0.89, "hydrogen_bonds_accepted": 1, "angle_from_the_leaving_atom": 88}, {"atoms": "Si2–F3", "group": "F", "length_ang": 1.631, "bond_order": 0.59, "charge": -0.58, "hydrogen_bonds_accepted": 0, "angle_from_the_leaving_atom": 85}, {"atoms": "Si2–F4", "group": "F", "length_ang": 1.665, "bond_order": 0.56, "charge": -0.62, "hydrogen_bonds_accepted": 0, "angle_from_the_leaving_atom": 176}, {"atoms": "Si2–F7", "group": "F", "length_ang": 1.623, "bond_order": 0.61, "charge": -0.59, "hydrogen_bonds_accepted": 0, "angle_from_the_leaving_atom": 87}]}, {"point": "saddle 3", "what": "Between the two ends of its descents, H17 moves from O5 to O10, H19 moves from F8 to O9, H20 moves from O10 to F8 and H21 moves from O9 to O1.", "unstable_mode_per_cm": "481i", "that_mode_mostly_changes": ["O5–H17", "O10–H17"], "free_energy_at_25_C_kJ_per_mol": {"ωB97M-V": 28.3, "PBE0-D3(BJ)": 29.2, "r²SCAN-D4": 18.7, "LC-ωPBE-D3(BJ)": 28.4, "CCSD(T)": 36.1, "ωB97M-V in C-PCM": 35.7}, "energy_without_thermal_terms_by_ωB97M-V_kJ_per_mol": -25.8, "note": "By ωB97M-V, with the thermal terms, it lies under a neighbouring minimum, and so is no barrier from that side.", "centre": "Si2", "centre's_charge": 2.02, "centre's_neighbours": [{"atoms": "Si2–O5", "group": "O(Si), which leaves", "length_ang": 1.815, "bond_order": 0.47, "charge": -0.92, "hydrogen_bonds_accepted": 1}, {"atoms": "Si2–O1", "group": "OH", "length_ang": 1.648, "bond_order": 0.72, "charge": -0.89, "hydrogen_bonds_accepted": 1, "angle_from_the_leaving_atom": 90}, {"atoms": "Si2–F3", "group": "F", "length_ang": 1.639, "bond_order": 0.58, "charge": -0.59, "hydrogen_bonds_accepted": 0, "angle_from_the_leaving_atom": 87}, {"atoms": "Si2–F4", "group": "F", "length_ang": 1.679, "bond_order": 0.55, "charge": -0.63, "hydrogen_bonds_accepted": 0, "angle_from_the_leaving_atom": 176}, {"atoms": "Si2–F7", "group": "F", "length_ang": 1.632, "bond_order": 0.6, "charge": -0.6, "hydrogen_bonds_accepted": 0, "angle_from_the_leaving_atom": 88}], "other_changing_bonds": [{"atoms": "O5–H17", "length_ang": 1.22, "bond_order": 0.4}, {"atoms": "F8–H19", "length_ang": 1.074, "bond_order": 0.48}, {"atoms": "O9–H19", "length_ang": 1.296, "bond_order": 0.34}, {"atoms": "O10–H17", "length_ang": 1.196, "bond_order": 0.43}]}, {"point": "intermediate 3", "what": "an adduct", "molecules": "Si₂H₅O₂F₃ + HF + 3 H₂O", "free_energy_at_25_C_kJ_per_mol": {"ωB97M-V": 11.9, "PBE0-D3(BJ)": 16.5, "r²SCAN-D4": 6.8, "LC-ωPBE-D3(BJ)": 14.5, "CCSD(T)": 16.7, "ωB97M-V in C-PCM": 18.9}, "energy_without_thermal_terms_by_ωB97M-V_kJ_per_mol": -50.7, "centre": "Si2", "centre's_charge": 2.03, "centre's_neighbours": [{"atoms": "Si2–O5", "group": "O(Si), which leaves", "length_ang": 1.661, "bond_order": 0.67, "charge": -1.01, "hydrogen_bonds_accepted": 1}, {"atoms": "Si2–O1", "group": "OH₂", "length_ang": 1.719, "bond_order": 0.57, "charge": -0.73, "hydrogen_bonds_accepted": 0, "angle_from_the_leaving_atom": 119}, {"atoms": "Si2–F3", "group": "F", "length_ang": 1.632, "bond_order": 0.61, "charge": -0.59, "hydrogen_bonds_accepted": 0, "angle_from_the_leaving_atom": 119}, {"atoms": "Si2–F4", "group": "F", "length_ang": 1.674, "bond_order": 0.53, "charge": -0.64, "hydrogen_bonds_accepted": 0, "angle_from_the_leaving_atom": 92}, {"atoms": "Si2–F8", "group": "F", "length_ang": 1.687, "bond_order": 0.52, "charge": -0.63, "hydrogen_bonds_accepted": 0, "angle_from_the_leaving_atom": 93}], "imaginary_modes_counted_as_real_per_cm": ["105i"]}, {"point": "saddle 4", "what": "Between the two ends of its descents, Si2–F7 forms and H23 moves from F7 to O11.", "unstable_mode_per_cm": "100i", "that_mode_mostly_changes": ["Si2–F7", "O11–H23"], "free_energy_at_25_C_kJ_per_mol": {"ωB97M-V": 24.0, "PBE0-D3(BJ)": 38.9, "r²SCAN-D4": 23.6, "LC-ωPBE-D3(BJ)": 33.1, "CCSD(T)": 33.6, "ωB97M-V in C-PCM": 35.1}, "energy_without_thermal_terms_by_ωB97M-V_kJ_per_mol": -41.1, "centre": "Si2", "centre's_charge": 1.99, "centre's_neighbours": [{"atoms": "Si2–O5", "group": "O(Si), which leaves", "length_ang": 1.663, "bond_order": 0.65, "charge": -1.04, "hydrogen_bonds_accepted": 0}, {"atoms": "Si2–O1", "group": "OH₂", "length_ang": 1.827, "bond_order": 0.45, "charge": -0.7, "hydrogen_bonds_accepted": 0, "angle_from_the_leaving_atom": 97}, {"atoms": "Si2–F3", "group": "F", "length_ang": 1.658, "bond_order": 0.55, "charge": -0.62, "hydrogen_bonds_accepted": 0, "angle_from_the_leaving_atom": 100}, {"atoms": "Si2–F4", "group": "F", "length_ang": 1.656, "bond_order": 0.56, "charge": -0.62, "hydrogen_bonds_accepted": 0, "angle_from_the_leaving_atom": 99}, {"atoms": "Si2–F7", "group": "FH", "length_ang": 2.264, "bond_order": 0.18, "charge": -0.53, "hydrogen_bonds_accepted": 0, "angle_from_the_leaving_atom": 179}, {"atoms": "Si2–F8", "group": "F", "length_ang": 1.661, "bond_order": 0.55, "charge": -0.63, "hydrogen_bonds_accepted": 0, "angle_from_the_leaving_atom": 100}], "other_changing_bonds": [{"atoms": "F7–H23", "length_ang": 1.06, "bond_order": 0.49}, {"atoms": "O11–H23", "length_ang": 1.32, "bond_order": 0.32}]}, {"point": "intermediate 4", "what": "an adduct", "molecules": "Si₂H₅O₂F₄⁻ + H₃O⁺ + 2 H₂O", "free_energy_at_25_C_kJ_per_mol": {"ωB97M-V": 2.2, "PBE0-D3(BJ)": 14.8, "r²SCAN-D4": -0.6, "LC-ωPBE-D3(BJ)": 8.2, "CCSD(T)": 12.7, "ωB97M-V in C-PCM": 17.4}, "energy_without_thermal_terms_by_ωB97M-V_kJ_per_mol": -76.8, "centre": "Si2", "centre's_charge": 1.98, "centre's_neighbours": [{"atoms": "Si2–O5", "group": "O(Si), which leaves", "length_ang": 1.778, "bond_order": 0.51, "charge": -0.97, "hydrogen_bonds_accepted": 1}, {"atoms": "Si2–O1", "group": "OH₂", "length_ang": 1.942, "bond_order": 0.36, "charge": -0.69, "hydrogen_bonds_accepted": 0, "angle_from_the_leaving_atom": 89}, {"atoms": "Si2–F3", "group": "F", "length_ang": 1.697, "bond_order": 0.5, "charge": -0.63, "hydrogen_bonds_accepted": 0, "angle_from_the_leaving_atom": 89}, {"atoms": "Si2–F4", "group": "F", "length_ang": 1.677, "bond_order": 0.52, "charge": -0.64, "hydrogen_bonds_accepted": 0, "angle_from_the_leaving_atom": 89}, {"atoms": "Si2–F7", "group": "F", "length_ang": 1.675, "bond_order": 0.54, "charge": -0.64, "hydrogen_bonds_accepted": 0, "angle_from_the_leaving_atom": 93}, {"atoms": "Si2–F8", "group": "F", "length_ang": 1.684, "bond_order": 0.53, "charge": -0.64, "hydrogen_bonds_accepted": 0, "angle_from_the_leaving_atom": 175}]}, {"point": "saddle 5", "what": "Between the two ends of its descents, H18 moves from O10 to O5.", "unstable_mode_per_cm": "506i", "that_mode_mostly_changes": ["O5–H18", "O10–H18"], "free_energy_at_25_C_kJ_per_mol": {"ωB97M-V": -3.3, "PBE0-D3(BJ)": 8.8, "r²SCAN-D4": -6.7, "LC-ωPBE-D3(BJ)": 2.2, "CCSD(T)": 6.6, "ωB97M-V in C-PCM": 8.6}, "energy_without_thermal_terms_by_ωB97M-V_kJ_per_mol": -76.9, "note": "By ωB97M-V, with the thermal terms, it lies under a neighbouring minimum, and so is no barrier from that side.", "centre": "Si2", "centre's_charge": 1.99, "centre's_neighbours": [{"atoms": "Si2–O5", "group": "OH(Si), which leaves", "length_ang": 1.816, "bond_order": 0.46, "charge": -0.91, "hydrogen_bonds_accepted": 0}, {"atoms": "Si2–O1", "group": "OH₂", "length_ang": 1.92, "bond_order": 0.38, "charge": -0.69, "hydrogen_bonds_accepted": 0, "angle_from_the_leaving_atom": 88}, {"atoms": "Si2–F3", "group": "F", "length_ang": 1.691, "bond_order": 0.5, "charge": -0.63, "hydrogen_bonds_accepted": 0, "angle_from_the_leaving_atom": 88}, {"atoms": "Si2–F4", "group": "F", "length_ang": 1.671, "bond_order": 0.53, "charge": -0.64, "hydrogen_bonds_accepted": 0, "angle_from_the_leaving_atom": 88}, {"atoms": "Si2–F7", "group": "F", "length_ang": 1.671, "bond_order": 0.54, "charge": -0.63, "hydrogen_bonds_accepted": 0, "angle_from_the_leaving_atom": 92}, {"atoms": "Si2–F8", "group": "F", "length_ang": 1.675, "bond_order": 0.54, "charge": -0.64, "hydrogen_bonds_accepted": 0, "angle_from_the_leaving_atom": 175}], "other_changing_bonds": [{"atoms": "O5–H18", "length_ang": 1.207, "bond_order": 0.41}, {"atoms": "O10–H18", "length_ang": 1.207, "bond_order": 0.42}]}, {"point": "intermediate 5", "what": "an adduct", "molecules": "Si₂H₆O₂F₄ + 3 H₂O", "free_energy_at_25_C_kJ_per_mol": {"ωB97M-V": -18.1, "PBE0-D3(BJ)": -1.8, "r²SCAN-D4": -15.2, "LC-ωPBE-D3(BJ)": -10.0, "CCSD(T)": -11.7, "ωB97M-V in C-PCM": -8.1}, "energy_without_thermal_terms_by_ωB97M-V_kJ_per_mol": -88.5, "centre": "Si2", "centre's_charge": 2.0, "centre's_neighbours": [{"atoms": "Si2–O5", "group": "OH(Si), which leaves", "length_ang": 1.897, "bond_order": 0.39, "charge": -0.84, "hydrogen_bonds_accepted": 0}, {"atoms": "Si2–O1", "group": "OH₂", "length_ang": 1.852, "bond_order": 0.43, "charge": -0.71, "hydrogen_bonds_accepted": 0, "angle_from_the_leaving_atom": 88}, {"atoms": "Si2–F3", "group": "F", "length_ang": 1.669, "bond_order": 0.55, "charge": -0.63, "hydrogen_bonds_accepted": 0, "angle_from_the_leaving_atom": 177}, {"atoms": "Si2–F4", "group": "F", "length_ang": 1.669, "bond_order": 0.53, "charge": -0.64, "hydrogen_bonds_accepted": 0, "angle_from_the_leaving_atom": 87}, {"atoms": "Si2–F7", "group": "F", "length_ang": 1.672, "bond_order": 0.54, "charge": -0.63, "hydrogen_bonds_accepted": 0, "angle_from_the_leaving_atom": 89}, {"atoms": "Si2–F8", "group": "F", "length_ang": 1.68, "bond_order": 0.51, "charge": -0.63, "hydrogen_bonds_accepted": 0, "angle_from_the_leaving_atom": 86}], "imaginary_modes_counted_as_real_per_cm": ["37i"]}, {"point": "saddle 6", "what": "Between the two ends of its descents, Si2–O5 breaks and H12 moves from O1 to O11.", "unstable_mode_per_cm": "65i", "that_mode_mostly_changes": ["Si2–O5"], "free_energy_at_25_C_kJ_per_mol": {"ωB97M-V": 16.3, "PBE0-D3(BJ)": 27.7, "r²SCAN-D4": 14.0, "LC-ωPBE-D3(BJ)": 26.0, "CCSD(T)": 20.0, "ωB97M-V in C-PCM": 23.3}, "energy_without_thermal_terms_by_ωB97M-V_kJ_per_mol": -55.5, "centre": "Si2", "centre's_charge": 2.06, "centre's_neighbours": [{"atoms": "Si2–O5", "group": "OH(Si), which leaves", "length_ang": 2.937, "bond_order": 0.05, "charge": -0.87, "hydrogen_bonds_accepted": 1}, {"atoms": "Si2–O1", "group": "OH₂", "length_ang": 1.76, "bond_order": 0.53, "charge": -0.72, "hydrogen_bonds_accepted": 0, "angle_from_the_leaving_atom": 73}, {"atoms": "Si2–F3", "group": "F", "length_ang": 1.642, "bond_order": 0.59, "charge": -0.59, "hydrogen_bonds_accepted": 0, "angle_from_the_leaving_atom": 75}, {"atoms": "Si2–F4", "group": "F", "length_ang": 1.619, "bond_order": 0.6, "charge": -0.6, "hydrogen_bonds_accepted": 0, "angle_from_the_leaving_atom": 175}, {"atoms": "Si2–F7", "group": "F", "length_ang": 1.658, "bond_order": 0.55, "charge": -0.62, "hydrogen_bonds_accepted": 0, "angle_from_the_leaving_atom": 78}, {"atoms": "Si2–F8", "group": "F", "length_ang": 1.657, "bond_order": 0.56, "charge": -0.62, "hydrogen_bonds_accepted": 0, "angle_from_the_leaving_atom": 88}], "other_changing_bonds": [{"atoms": "O1–H12", "length_ang": 1.06, "bond_order": 0.58}, {"atoms": "O11–H12", "length_ang": 1.439, "bond_order": 0.24}]}, {"point": "the products' complex", "molecules": "SiH₄O₂F₄ + SiH₄O + 2 H₂O", "free_energy_at_25_C_kJ_per_mol": {"ωB97M-V": -14.7, "PBE0-D3(BJ)": 1.3, "r²SCAN-D4": -10.9, "LC-ωPBE-D3(BJ)": -6.0, "CCSD(T)": -10.0, "ωB97M-V in C-PCM": -4.0}, "energy_without_thermal_terms_by_ωB97M-V_kJ_per_mol": -86.2, "centre": "Si2", "centre's_charge": 2.01, "centre's_neighbours": [{"atoms": "Si2–O5", "group": "OH(Si), which leaves", "length_ang": 3.884, "bond_order": 0, "charge": -0.87, "hydrogen_bonds_accepted": 1}, {"atoms": "Si2–O1", "group": "OH₂", "length_ang": 1.897, "bond_order": 0.4, "charge": -0.7, "hydrogen_bonds_accepted": 0}, {"atoms": "Si2–F3", "group": "F", "length_ang": 1.67, "bond_order": 0.54, "charge": -0.64, "hydrogen_bonds_accepted": 0}, {"atoms": "Si2–F4", "group": "F", "length_ang": 1.677, "bond_order": 0.52, "charge": -0.63, "hydrogen_bonds_accepted": 0}, {"atoms": "Si2–F7", "group": "F", "length_ang": 1.669, "bond_order": 0.54, "charge": -0.64, "hydrogen_bonds_accepted": 0}, {"atoms": "Si2–F8", "group": "F", "length_ang": 1.67, "bond_order": 0.53, "charge": -0.64, "hydrogen_bonds_accepted": 0}, {"atoms": "Si2–O11", "group": "OH₂", "length_ang": 1.859, "bond_order": 0.42, "charge": -0.7, "hydrogen_bonds_accepted": 0}], "imaginary_modes_counted_as_real_per_cm": ["14i"]}], "barrier": {"at_25_C_kJ_per_mol": {"ωB97M-V": 36.3, "PBE0-D3(BJ)": 39.9, "r²SCAN-D4": 30.4, "LC-ωPBE-D3(BJ)": 39.6, "CCSD(T)": 47.0, "ωB97M-V in C-PCM": 50.1}, "range_over_the_methods_kJ_per_mol": 19.7, "that_range_as_percent_of_ωB97M-V's_barrier": 54, "by_ωB97M-V_it_runs": "from the separate reactants to saddle 1", "its_parts_by_ωB97M-V_kJ_per_mol": {"energy_in_a_vacuum": 11.5, "the_continuum": -38.4, "zero_point_energy": 8.8, "thermal_enthalpy": -1.2, "minus_T_times_entropy": 55.6}, "the_same_rise_by_the_structures'_B3LYP-D4_kJ_per_mol": 42.5}, "rates": [{"celsius": 25, "barrier_by_ωB97M-V_kJ_per_mol": 36.3, "log10_of_the_rate_per_second_with_1_mol_per_L_of_etchant_with_its_parts_together": {"ωB97M-V": 6.4, "PBE0-D3(BJ)": 5.8, "r²SCAN-D4": 7.5, "LC-ωPBE-D3(BJ)": 5.9, "CCSD(T)": 4.6, "ωB97M-V in C-PCM": 4.0}}, {"celsius": 80, "barrier_by_ωB97M-V_kJ_per_mol": 46.9, "log10_of_the_rate_per_second_with_1_mol_per_L_of_etchant_with_its_parts_together": {"ωB97M-V": 5.9, "PBE0-D3(BJ)": 5.4, "r²SCAN-D4": 6.8, "LC-ωPBE-D3(BJ)": 5.4, "CCSD(T)": 4.3, "ωB97M-V in C-PCM": 3.9}}], "other_minima": [{"point": "intermediate 6", "what": "an adduct", "molecules": "Si₂H₇O₃F₃ + HF + 2 H₂O", "free_energy_at_25_C_kJ_per_mol": {"ωB97M-V": 23.1, "PBE0-D3(BJ)": 35.5, "r²SCAN-D4": 19.3, "LC-ωPBE-D3(BJ)": 28.1, "CCSD(T)": 35.7, "ωB97M-V in C-PCM": 37.5}, "energy_without_thermal_terms_by_ωB97M-V_kJ_per_mol": -53.1, "centre": "Si2", "centre's_charge": 1.96, "centre's_neighbours": [{"atoms": "Si2–O5", "group": "O(Si), which leaves", "length_ang": 1.72, "bond_order": 0.57, "charge": -1.01, "hydrogen_bonds_accepted": 1}, {"atoms": "Si2–O1", "group": "OH₂", "length_ang": 1.89, "bond_order": 0.4, "charge": -0.7, "hydrogen_bonds_accepted": 0, "angle_from_the_leaving_atom": 87}, {"atoms": "Si2–F3", "group": "F", "length_ang": 1.678, "bond_order": 0.53, "charge": -0.63, "hydrogen_bonds_accepted": 0, "angle_from_the_leaving_atom": 170}, {"atoms": "Si2–F4", "group": "F", "length_ang": 1.672, "bond_order": 0.54, "charge": -0.62, "hydrogen_bonds_accepted": 0, "angle_from_the_leaving_atom": 94}, {"atoms": "Si2–F8", "group": "F", "length_ang": 1.666, "bond_order": 0.55, "charge": -0.63, "hydrogen_bonds_accepted": 0, "angle_from_the_leaving_atom": 94}, {"atoms": "Si2–O10", "group": "OH₂", "length_ang": 1.918, "bond_order": 0.38, "charge": -0.68, "hydrogen_bonds_accepted": 0, "angle_from_the_leaving_atom": 88}]}], "ways_into_side_wells": [{"from": "intermediate 4", "to": "an adduct", "point": "saddle 7", "what": "Between the two ends of its descents, H17 moves from O9 to O10, H18 moves from O11 to O5 and H23 moves from O1 to O11.", "unstable_mode_per_cm": "790i", "that_mode_mostly_changes": ["O5–H18", "O11–H18", "O1–H23"], "free_energy_at_25_C_kJ_per_mol": {"ωB97M-V": 49.2, "PBE0-D3(BJ)": 54.4, "r²SCAN-D4": 35.1, "LC-ωPBE-D3(BJ)": 50.4, "CCSD(T)": 67.4, "ωB97M-V in C-PCM": 68.9}, "energy_without_thermal_terms_by_ωB97M-V_kJ_per_mol": -22.3, "centre": "Si2", "centre's_charge": 1.96, "centre's_neighbours": [{"atoms": "Si2–O5", "group": "O(Si), which leaves", "length_ang": 1.831, "bond_order": 0.46, "charge": -0.94, "hydrogen_bonds_accepted": 1}, {"atoms": "Si2–O1", "group": "OH", "length_ang": 1.789, "bond_order": 0.52, "charge": -0.84, "hydrogen_bonds_accepted": 1, "angle_from_the_leaving_atom": 89}, {"atoms": "Si2–F3", "group": "F", "length_ang": 1.686, "bond_order": 0.53, "charge": -0.64, "hydrogen_bonds_accepted": 0, "angle_from_the_leaving_atom": 177}, {"atoms": "Si2–F4", "group": "F", "length_ang": 1.684, "bond_order": 0.52, "charge": -0.65, "hydrogen_bonds_accepted": 0, "angle_from_the_leaving_atom": 90}, {"atoms": "Si2–F7", "group": "F", "length_ang": 1.697, "bond_order": 0.51, "charge": -0.63, "hydrogen_bonds_accepted": 0, "angle_from_the_leaving_atom": 88}, {"atoms": "Si2–F8", "group": "F", "length_ang": 1.757, "bond_order": 0.44, "charge": -0.59, "hydrogen_bonds_accepted": 1, "angle_from_the_leaving_atom": 89}], "other_changing_bonds": [{"atoms": "O1–H23", "length_ang": 1.373, "bond_order": 0.29}, {"atoms": "O5–H18", "length_ang": 1.28, "bond_order": 0.34}, {"atoms": "O9–H17", "length_ang": 1.389, "bond_order": 0.27}, {"atoms": "O10–H17", "length_ang": 1.081, "bond_order": 0.56}, {"atoms": "O11–H18", "length_ang": 1.147, "bond_order": 0.48}, {"atoms": "O11–H23", "length_ang": 1.094, "bond_order": 0.54}]}, {"from": "intermediate 3", "to": "intermediate 6", "point": "saddle 8", "what": "Between the two ends of its descents, Si2–O10 forms.", "unstable_mode_per_cm": "56i", "that_mode_mostly_changes": ["Si2–O10"], "free_energy_at_25_C_kJ_per_mol": {"ωB97M-V": 26.1, "PBE0-D3(BJ)": 37.0, "r²SCAN-D4": 25.6, "LC-ωPBE-D3(BJ)": 32.3, "CCSD(T)": 32.4, "ωB97M-V in C-PCM": 30.8}, "energy_without_thermal_terms_by_ωB97M-V_kJ_per_mol": -34.9, "centre": "Si2", "centre's_charge": 2.02, "centre's_neighbours": [{"atoms": "Si2–O5", "group": "O(Si), which leaves", "length_ang": 1.652, "bond_order": 0.68, "charge": -1.03, "hydrogen_bonds_accepted": 0}, {"atoms": "Si2–O1", "group": "OH₂", "length_ang": 1.828, "bond_order": 0.46, "charge": -0.71, "hydrogen_bonds_accepted": 0, "angle_from_the_leaving_atom": 86}, {"atoms": "Si2–F3", "group": "F", "length_ang": 1.642, "bond_order": 0.59, "charge": -0.6, "hydrogen_bonds_accepted": 0, "angle_from_the_leaving_atom": 147}, {"atoms": "Si2–F4", "group": "F", "length_ang": 1.625, "bond_order": 0.59, "charge": -0.6, "hydrogen_bonds_accepted": 0, "angle_from_the_leaving_atom": 109}, {"atoms": "Si2–F8", "group": "F", "length_ang": 1.675, "bond_order": 0.55, "charge": -0.62, "hydrogen_bonds_accepted": 0, "angle_from_the_leaving_atom": 93}, {"atoms": "Si2–O10", "group": "OH₂", "length_ang": 2.926, "bond_order": 0.06, "charge": -0.72, "hydrogen_bonds_accepted": 1, "angle_from_the_leaving_atom": 75}]}], "net_reaction": {"about": "That bond's reaction with the neutral reagent, between separate molecules in the continuum with no explicit water, each at 1 mol/L but for water, which is pure. Against eight measured equilibria, ωB97M-V's net reactions are 28 kJ/mol (109%) too favourable for the four in which HF replaces a borate's OH, and 6 (47%) off on average for the rest. Against the NBS tables (Wagman et al., J. Phys. Chem. Ref. Data 11, Suppl. 2, 1982), ωB97M-V in SMD hydrates a lone HF 14 kJ/mol (43%) too weakly, and a water 4 kJ/mol (16%) too strongly, which by itself makes the side with HF too high.", "smiles": "F + O[Si](F)(F)O[SiH3] >> O[SiH3] + O[Si](F)(F)F", "free_energy_at_25_C_kJ_per_mol": {"ωB97M-V": -18.7, "PBE0-D3(BJ)": -17.5, "r²SCAN-D4": -22.7, "LC-ωPBE-D3(BJ)": -14.8, "CCSD(T)": -18.5, "ωB97M-V in C-PCM": -15.3}, "energy_without_thermal_terms_by_ωB97M-V_kJ_per_mol": -12.4}, "other_saddles_or_held_points": {"about": "These are the structures' own B3LYP-D4 energies, with no thermal terms, above the reactants' complex. None is on the paths above.", "list": [{"between": ["the products' complex", "an adduct"], "is_a_saddle": true, "energy_kJ_per_mol": 9.3, "changing_bonds_ang": ["Si–O 2.82"]}, {"between": ["intermediate 6", "an adduct"], "is_a_saddle": true, "energy_kJ_per_mol": 21.6, "changing_bonds_ang": ["O–H 1.24", "O–H 1.18"]}, {"between": ["intermediate 3", "intermediate 1"], "is_a_saddle": true, "energy_kJ_per_mol": 23.4, "changing_bonds_ang": ["O–H 2.23", "F–H 1.07", "O–H 1.30"]}, {"between": ["intermediate 1", "an adduct"], "is_a_saddle": true, "energy_kJ_per_mol": 24.4, "changing_bonds_ang": ["Si–O 3.04"]}, {"between": ["intermediate 6", "intermediate 1"], "is_a_saddle": true, "energy_kJ_per_mol": 25.0, "changing_bonds_ang": ["O–H 1.06", "Si–O 2.84", "F–H 1.04", "O–H 1.42", "O–H 1.35"]}, {"between": ["intermediate 4", "intermediate 1"], "is_a_saddle": true, "energy_kJ_per_mol": 27.6, "changing_bonds_ang": ["O–H 1.06", "Si–F 2.63", "F–H 1.01", "O–H 1.42", "O–H 1.45"]}, {"between": ["the products' complex", "intermediate 2"], "is_a_saddle": true, "energy_kJ_per_mol": 27.9, "changing_bonds_ang": ["Si–O 2.51", "F–H 1.25", "O–H 1.12"]}]}, "starts_in_the_search": 9199, "doubts": ["Some of these results are doubtful; see the notes after them."], "series": ["Si–OSiH₃, with OH or F on the centre, in which what changes is the number of F groups on the centre", "Si(OH)F₂–OSiH₃ with each etchant"], "structures_ang": {"the separate cluster": ["O -1.799 0.250 1.042", "Si -0.204 0.268 1.256", "F 0.288 1.692 1.790", "F 0.234 -0.749 2.408", "O 0.548 -0.094 -0.092", "Si 0.784 -0.392 -1.704", "H -2.414 0.453 1.764", "H -0.520 -0.711 -2.328", "H 1.712 -1.537 -1.819", "H 1.371 0.819 -2.318"], "the reactants' complex": ["O -2.114 -0.278 0.721", "Si -1.430 1.037 1.319", "F -0.328 0.681 2.422", "F -2.562 1.819 2.132", "O -0.741 2.016 0.262", "Si -0.712 2.825 -1.185", "F 2.137 -1.612 1.724", "F 1.104 0.031 -1.880", "O 2.321 0.537 0.135", "O 0.391 -3.061 0.936", "O -0.788 -1.689 -1.063", "H -1.655 -0.823 0.016", "H -1.459 4.093 -1.018", "H 0.699 3.104 -1.518", "H -1.353 1.993 -2.228", "H 1.395 -2.245 1.382", "H 1.616 0.255 -1.017", "H 1.927 1.298 0.592", "H 2.248 -0.223 0.763", "H 0.752 -3.907 0.625", "H -0.045 -2.641 0.147", "H -1.278 -2.114 -1.785", "H -0.123 -1.094 -1.482"], "saddle 1": ["O 0.142 1.160 3.159", "Si -1.216 1.110 2.264", "F -2.151 2.030 3.228", "F -2.088 -0.240 2.331", "O -1.353 1.920 0.874", "Si -0.827 1.977 -0.694", "F 0.067 -0.251 1.031", "F 2.328 -0.706 -2.201", "O 2.498 -0.088 0.113", "O -1.021 -2.050 -0.193", "O 0.026 -2.084 -2.472", "H 0.885 0.640 2.818", "H -1.475 3.163 -1.299", "H 0.642 2.139 -0.744", "H -1.240 0.762 -1.431", "H -0.569 -1.273 0.349", "H 2.410 -0.420 -1.210", "H 2.788 0.834 0.200", "H 1.581 -0.119 0.501", "H -0.594 -2.078 -1.156", "H -1.966 -1.836 -0.289", "H 0.243 -2.986 -2.755", "H 0.887 -1.605 -2.422"], "intermediate 1": ["O 0.559 -0.170 -1.799", "Si -0.550 -1.165 -1.019", "F -1.642 -1.000 -2.317", "F 0.574 -1.371 0.242", "O -1.652 -0.522 0.059", "Si -3.265 -0.143 -0.108", "F 0.836 2.539 1.139", "F -0.540 -2.782 -1.258", "O -0.511 0.842 2.130", "O 2.287 1.274 -0.579", "O 3.156 -0.669 0.816", "H 0.262 0.181 -2.653", "H -3.453 0.981 -1.053", "H -3.721 0.266 1.241", "H -4.035 -1.325 -0.557", "H 3.852 -1.205 0.404", "H 1.761 1.833 0.069", "H 2.324 -1.170 0.685", "H 0.244 1.785 1.585", "H 0.032 0.265 2.692", "H 1.597 0.741 -1.121", "H 2.765 0.553 -0.015", "H -0.882 0.262 1.417"], "saddle 2": ["O 0.208 -2.402 1.519", "Si -0.129 -1.182 0.465", "F -1.403 -0.186 0.648", "F 0.832 -0.794 -0.790", "O 0.852 -0.091 1.516", "Si 1.547 -0.423 3.013", "F -0.703 2.670 -1.097", "F -1.056 -2.193 -0.545", "O -2.161 -0.963 -2.747", "O -0.756 1.270 -3.010", "O 1.111 2.161 0.684", "H -0.179 -3.268 1.323", "H 0.516 -0.845 3.982", "H 2.138 0.869 3.434", "H 2.609 -1.441 2.884", "H 1.977 2.253 0.251", "H -1.844 -1.462 -1.966", "H -1.290 0.428 -2.882", "H -3.099 -0.789 -2.574", "H 0.143 0.986 -3.243", "H -0.723 2.020 -1.943", "H 0.986 1.022 1.093", "H 0.421 2.360 -0.013"], "intermediate 2": ["O 1.019 0.270 0.667", "Si 1.030 -1.356 0.470", "F 1.669 -2.035 -0.868", "F 2.427 -1.629 1.335", "O -0.529 -1.182 -0.557", "Si -0.732 -1.370 -2.232", "F 0.158 -2.301 1.460", "F -2.550 2.133 -0.044", "O -0.285 2.055 -0.828", "O -2.500 -0.429 0.778", "O 2.894 1.559 2.064", "H 1.746 0.686 1.209", "H -2.103 -0.888 -2.497", "H 0.272 -0.546 -2.931", "H -0.596 -2.797 -2.582", "H 0.169 2.907 -0.733", "H -1.379 -0.881 -0.005", "H -2.668 0.507 0.518", "H -1.570 2.133 -0.379", "H -3.311 -0.918 0.563", "H 0.222 1.405 -0.265", "H 2.824 1.395 3.018", "H 3.797 1.284 1.836"], "saddle 3": ["O 1.060 0.287 0.455", "Si 0.860 -1.349 0.487", "F 1.529 -2.291 -0.675", "F 2.188 -1.616 1.478", "O -0.590 -1.187 -0.593", "Si -0.657 -1.346 -2.263", "F -0.125 -2.035 1.592", "F -2.545 2.030 0.274", "O -0.400 2.121 -0.726", "O -2.668 -0.548 0.458", "O 3.045 1.535 1.766", "H 1.818 0.676 0.969", "H -1.950 -0.748 -2.666", "H 0.469 -0.610 -2.876", "H -0.616 -2.772 -2.651", "H 0.036 2.976 -0.581", "H -1.630 -0.876 -0.037", "H -2.696 -0.838 1.386", "H -1.571 2.107 -0.171", "H -2.698 0.452 0.460", "H 0.178 1.428 -0.282", "H 3.036 1.361 2.721", "H 3.924 1.243 1.476"], "intermediate 3": ["O 1.027 -0.183 -1.111", "Si -0.381 -1.116 -0.788", "F -0.629 -2.559 -1.507", "F 0.481 -1.865 0.436", "O -1.512 -0.542 0.285", "Si -2.928 0.311 0.076", "F 1.761 0.313 2.870", "F -1.108 -0.344 -2.101", "O -0.516 -0.492 2.879", "O 2.958 0.060 0.455", "O 1.265 1.668 -2.844", "H 1.068 0.551 -1.832", "H -3.853 -0.431 -0.811", "H -2.652 1.655 -0.481", "H -3.520 0.443 1.426", "H 3.537 -0.719 0.471", "H 2.581 0.129 1.363", "H 0.585 2.356 -2.752", "H 0.790 -0.014 2.868", "H -1.105 0.121 3.348", "H 1.849 -0.132 -0.456", "H 1.171 1.344 -3.755", "H -0.871 -0.557 1.960"], "saddle 4": ["O 0.343 0.138 -0.193", "Si -1.370 0.380 -0.781", "F -0.965 1.981 -0.930", "F -2.984 0.737 -0.873", "O -1.120 -0.128 -2.345", "Si 0.139 -0.660 -3.247", "F -1.659 1.068 1.357", "F -1.695 -1.081 -0.060", "O 0.915 -1.816 1.518", "O 1.887 2.077 0.564", "O -0.927 -0.485 3.005", "H 0.558 -0.635 0.403", "H 1.214 0.362 -3.330", "H 0.716 -1.909 -2.685", "H -0.368 -0.937 -4.612", "H 2.524 2.327 -0.126", "H 1.405 2.896 0.764", "H -0.212 -1.028 2.583", "H 0.687 -2.722 1.253", "H 1.844 -1.852 1.801", "H 0.916 0.931 0.072", "H -0.516 -0.033 3.760", "H -1.332 0.387 2.101"], "intermediate 4": ["O -1.105 0.059 -1.730", "Si 0.813 -0.215 -1.853", "F 0.443 -1.797 -2.343", "F 0.948 1.365 -1.304", "O 0.799 -0.766 -0.163", "Si 0.468 -2.287 0.407", "F 2.468 -0.436 -1.997", "F 0.666 0.312 -3.445", "O -0.356 2.378 1.813", "O 1.613 0.839 1.548", "O -2.178 0.719 0.611", "H -1.493 0.287 -0.835", "H -0.906 -2.712 0.052", "H 1.444 -3.292 -0.075", "H 0.572 -2.193 1.885", "H 0.829 1.519 1.697", "H -3.066 1.091 0.482", "H 1.292 0.164 0.786", "H -0.600 2.538 2.738", "H 2.382 1.334 1.213", "H -1.090 1.837 1.429", "H -2.312 -0.065 1.170", "H -1.631 -0.678 -2.084"], "saddle 5": ["O -1.111 0.052 -1.706", "Si 0.791 -0.175 -1.848", "F 0.461 -1.767 -2.310", "F 0.900 1.387 -1.265", "O 0.790 -0.757 -0.127", "Si 0.483 -2.317 0.404", "F 2.446 -0.372 -1.965", "F 0.643 0.349 -3.433", "O -0.346 2.461 1.756", "O 1.601 0.759 1.566", "O -2.173 0.718 0.616", "H -1.506 0.285 -0.811", "H -0.885 -2.732 0.025", "H 1.484 -3.274 -0.114", "H 0.588 -2.243 1.880", "H 0.888 1.475 1.688", "H -3.071 1.069 0.493", "H 1.210 0.018 0.697", "H -0.605 2.681 2.665", "H 2.405 1.210 1.259", "H -1.079 1.905 1.400", "H -2.280 -0.050 1.201", "H -1.634 -0.682 -2.069"], "intermediate 5": ["O -0.638 -0.572 -1.201", "Si 0.778 0.572 -1.546", "F 0.625 0.276 -3.181", "F 1.779 -0.739 -1.293", "O 0.868 0.890 0.322", "Si 0.394 2.300 1.130", "F 2.059 1.626 -1.752", "F -0.348 1.819 -1.574", "O 1.285 -1.105 1.810", "O -2.914 0.380 -0.321", "O -0.141 -2.805 0.193", "H -1.499 -0.186 -0.845", "H 0.997 3.463 0.454", "H 0.925 2.146 2.502", "H -1.080 2.404 1.167", "H -2.790 1.113 0.305", "H -3.415 -0.287 0.176", "H 1.093 0.066 0.919", "H 2.220 -1.360 1.867", "H 0.837 -1.839 1.326", "H -0.448 -1.420 -0.711", "H -0.928 -3.248 0.550", "H 0.342 -3.493 -0.295"], "saddle 6": ["O 0.722 -0.521 1.507", "Si -0.821 -1.358 1.385", "F -2.170 -1.664 0.501", "F -0.965 -2.201 2.760", "O -0.372 -0.015 -1.189", "Si -1.328 -0.589 -2.426", "F -0.004 -2.516 0.523", "F -1.512 0.044 1.936", "O 2.236 -0.717 -0.631", "O -0.516 2.566 -0.197", "O 0.933 1.924 1.956", "H 0.778 0.507 1.757", "H -0.846 -0.061 -3.727", "H -2.692 -0.090 -2.154", "H -1.307 -2.070 -2.474", "H -0.490 1.670 -0.608", "H -0.093 3.154 -0.840", "H 0.589 -0.233 -1.193", "H 2.956 -0.072 -0.716", "H 2.600 -1.563 -0.939", "H 1.414 -0.706 0.803", "H 0.401 2.297 1.199", "H 0.486 2.215 2.767"], "the products' complex": ["O -0.480 0.667 1.619", "Si 0.690 1.803 0.650", "F 0.357 3.008 1.757", "F -0.637 2.194 -0.298", "O -1.037 -0.425 -2.022", "Si -2.608 0.144 -1.904", "F 1.732 2.764 -0.232", "F 1.909 1.144 1.581", "O 0.305 -1.724 2.163", "O 2.299 -1.775 0.250", "O 0.983 0.405 -0.541", "H -1.397 0.644 1.302", "H -2.739 1.479 -2.532", "H -3.522 -0.810 -2.575", "H -2.892 0.210 -0.456", "H 3.209 -1.642 0.563", "H 2.353 -2.485 -0.410", "H -0.710 -0.722 -2.887", "H 1.024 -1.894 1.511", "H -0.373 -2.394 1.984", "H -0.194 -0.293 1.827", "H 1.511 -0.391 -0.248", "H 0.217 0.094 -1.104"], "intermediate 6": ["O 0.730 -0.459 -1.719", "Si 0.094 -1.641 -0.389", "F 1.338 -2.657 -0.879", "F -0.979 -2.289 -1.496", "O -0.969 -0.381 0.100", "Si -2.384 0.102 -0.615", "F 1.435 1.667 1.547", "F -0.351 -2.669 0.844", "O 0.886 2.037 -1.115", "O 1.412 -0.892 0.786", "O -0.658 0.980 2.358", "H 0.821 0.537 -1.500", "H -2.815 1.324 0.106", "H -3.439 -0.931 -0.483", "H -2.188 0.425 -2.048", "H -0.572 0.441 3.163", "H 2.308 -1.252 0.670", "H 1.496 0.076 0.979", "H 1.590 2.511 -1.583", "H 1.133 2.066 -0.165", "H 1.535 -0.745 -2.182", "H -0.872 0.350 1.609", "H 0.448 1.399 2.009"], "saddle 7": ["O 1.590 1.218 -0.808", "Si -0.035 1.214 -1.555", "F 0.154 2.802 -2.088", "F 0.617 0.580 -2.972", "O -0.298 -0.482 -0.915", "Si -1.658 -1.419 -1.091", "F -1.610 1.145 -2.183", "F -0.696 1.836 -0.050", "O 0.822 -0.811 2.721", "O -1.051 0.705 2.177", "O 1.781 -0.993 0.144", "H 1.713 1.942 -0.176", "H -1.345 -2.699 -0.409", "H -2.831 -0.800 -0.433", "H -1.960 -1.694 -2.514", "H -1.874 0.187 2.138", "H -0.231 0.041 2.413", "H 0.745 -0.961 -0.347", "H 1.442 -0.390 3.339", "H -0.904 1.121 1.264", "H 1.325 -0.960 1.887", "H 2.368 -1.610 -0.323", "H 1.938 0.027 -0.221"], "saddle 8": ["O 0.538 -0.042 -1.517", "Si -0.721 -1.202 -0.875", "F 0.539 -2.230 -0.649", "F -1.279 -1.582 -2.353", "O -1.524 0.133 -0.327", "Si -2.794 0.440 0.675", "F 0.618 2.450 -0.722", "F -1.708 -2.249 -0.017", "O 3.009 -0.667 -1.991", "O 0.465 -0.625 1.738", "O 0.421 2.033 1.617", "H 0.511 0.918 -1.257", "H -2.522 -0.044 2.050", "H -4.036 -0.195 0.170", "H -2.978 1.910 0.703", "H 1.153 2.417 2.126", "H -0.064 -1.012 2.453", "H 1.331 -1.056 1.805", "H 3.086 -1.278 -2.742", "H 3.429 -1.133 -1.250", "H 1.496 -0.329 -1.684", "H 0.485 1.042 1.732", "H 0.547 2.301 0.317"]}, "notes_on_the_results": {"doubts": ["For intermediate 3: a further imaginary mode of 105i cm⁻¹ remained, though it was pushed along that mode and relaxed again."]}, "run_times": ["search by a learned potential (OrbMol-v2) plus a model of solvation, 3 runs (13 to 23 atoms): 159 to 1,252 s each on 16 vCPUs (AMD EPYC, Intel Xeon).", "convergence of saddles, with the descents to their ends, by B3LYP-D4 in C-PCM water, in PySCF, 16 runs (23 atoms): 152 to 1,256 s each on 8 vCPUs (AMD EPYC, Intel Xeon).", "relaxation of the lowest candidates by B3LYP-D4 in C-PCM water, in PySCF, 10 runs (23 atoms): 106 to 634 s each on 8 vCPUs (AMD EPYC, Intel Xeon).", "vibrations by B3LYP-D4 in C-PCM water, in PySCF, 17 runs (23 atoms): 481 to 1,078 s each on 16 vCPUs (AMD EPYC, Intel Xeon).", "def2-TZVPD single points in PySCF, in four functionals in SMD water, and in ωB97M-V also in C-PCM and a vacuum, 27 runs (2 to 23 atoms): 11 to 883 s each on 4 vCPUs (AMD EPYC, Intel Xeon).", "search by a learned potential (OrbMol-v2) plus a model of solvation, 4 runs (2 to 10 atoms): 11 to 237 s each on 4 vCPUs (AMD EPYC, Intel Xeon).", "relaxation of the lowest candidates by B3LYP-D4 in C-PCM water, in PySCF, 6 runs (2 to 13 atoms): 12 to 294 s each on 4 vCPUs (AMD EPYC).", "vibrations by B3LYP-D4 in C-PCM water, in PySCF, 6 runs (2 to 13 atoms): 7 to 180 s each on 4 vCPUs (AMD EPYC, Intel Xeon)."]}